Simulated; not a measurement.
{"formula": "TiTe2", "space_group": "R-3m", "property": "optical response and colour of a metal", "method": {"name": "r²SCAN+rVV10", "program": "dft", "known_error": "In our tests on 21 metals, its reflectance near 633 nm missed the measured one by 4 percentage points in the median, but by 19 to 28 in copper, TiN and AuAl₂, and in an earlier test by 38 in VN."}, "notes": ["The spectrum is that of independent particles, without local fields or spin–orbit coupling. The free electrons' damping isn't calculated, but taken as 0.1 eV. The transitions between bands are smeared by 0.1 eV, and their lifetimes, which would smooth peaks and dips, are left out.", "A reflectance is a flat surface's at normal incidence, and the colour is that of its mirror reflection in daylight. They and ε are means over polarisations. The film is free-standing and has that mean ε, and the sunlight is AM1.5G. The sphere is far smaller than the wavelength, and a value for a range is a mean over photon energy. The dip is the lowest clear local minimum from 390 to 750 nm, and its place is only rough.", "Local fields would change ε most for light polarised perpendicular to its layers.", "The lowest plasmon is taken as the first energy at which ε₁ rises through zero with an ε₂ under 2, or under 5 if that zero is sharp. The strongest peak of energy loss can lie far higher."], "caution": "The crystal's structure or ground state is in some doubt; see the notes after the results.", "structure": {"cell": {"a": 3.765, "c": 22.284}, "sites": [["Ti", "3a", 0, 0, 0], ["Te", "6c", 0, 0, 0.4101]], "relaxed_in": "r²SCAN+rVV10", "starting_structure": "a guess, made by putting other elements into another crystal's structure, and relaxing or resizing it with learned potentials"}, "values": {"unscreened_plasma_energy_of_free_electrons_eV": 2.5, "least_unscreened_plasma_energy_over_polarisations_eV": 0.67, "polarisation_of_plasmon_and_onset": "across c", "lowest_plasmon_eV": 5.98, "interband_onset_eV": null, "reflectance_percent": {"450 nm": 33, "550 nm": 33, "633 nm": 26, "650 nm": 26}, "permittivity_at_633_nm": {"ε1": 4.8, "ε2": 4.9}, "dip_in_reflectance": {"wavelength_nm": 630, "reflectance_percent": 26}, "interband_ε2": {"0.5 eV": 6.4, "0.75 eV": 22, "1 eV": 36, "1.25 eV": 13, "1.5 eV": 7.5, "2 eV": 4.9, "3 eV": 11, "5 eV": 4.0}, "colour_CIELAB": {"L*": 62, "a*": -3, "b*": -4, "C*": 5}, "sunlight_absorbed_by_an_opaque_piece_percent": 59, "daylight_through_a_10_nm_film_percent": 52, "width_of_hyperbolic_range_eV": 0.12, "absorption_of_a_small_sphere_in_water_um2_per_um3": {"400 to 700 nm": 13, "700 to 1350 nm": 9.3}, "mean_interband_ε2_from_800_to_2500_nm": 19}, "ground_state": {"method": "r²SCAN+rVV10", "program": "dft", "energy_above_hull_meV_per_atom": 39, "magnetic_order": "none"}, "notes_on_the_results": {"notes": ["The free electrons' plasma energy is 2.50 eV (3.0 across c and 0.7 along c). The plasmon is given for light polarised across c, where the crystal conducts best. That polarisation's ε₁ first rises through zero at 0.50 eV, but with an ε₂ of 16 that is too damped to count as a plasmon. The lowest zero that is sharp, or has little loss, is the plasmon at 5.98 eV. By axis, the lowest plasmons are: 5.98 eV (a zero at 0.50 eV is too damped) across c and 7.51 eV (a zero at 0.15 eV is too damped) along c.", "Up to 8 eV, the mean ε₂ of the transitions between bands has local peaks of 39 at 1.0 eV, 13 at 3.2 eV and 5.9 at 7.1 eV. For light polarised across c, the ε₂ of the transitions between bands is already over 1 at 0.3 eV, the lowest energy that is looked at, so no onset is given. A clear window, in which it stays under 1 just above the plasmon, is looked for only where the plasmon lies under 5 eV.", "At 633 nm, depending on the polarisation, it reflects 25% across c and 27% along c, a contrast of 3 points by the unrounded values.", "Between 0.5 and 5 eV, a small sphere of it in water absorbs with its most prominent peak at 1.70 eV, where its cross-section for each volume is 19 μm² per μm³ and ε is −1.7 + 6.3i for the polarisation that absorbs most. By 5 eV that cross-section has risen further, to 116. The sphere's plasmon needs ε₁ near −3.5 and a small ε₂.", "From 0.3 eV, the lowest energy that is looked at, to 0.42 eV the crystal is hyperbolic: ε₁ is negative for one polarisation and positive for another, and in both larger in size than ε₂. The loss matters least at 0.32 eV, where ε is −61 + 35i across c and 11 + 1.3i along c. Its upper end is set by the negative ε₁, and just beyond it ε is −16 + 17i across c.", "The remaining notes are on the crystal's structure and ground state.", "The crystal's relaxation moved far from the starting structure.", "The crystal lies 39 meV per atom above another structure of this formula, in space group P-3m1."]}, "run_times": {"this_property": ["r²SCAN+rVV10 single point with independent-particle optics (3 atoms, 722 k-points, 31 empty bands): 8.5 min on 4 vCPUs (AMD EPYC)."]}}